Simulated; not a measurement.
{"material": "amorphous As₂₆Ge₈Se₆₆", "family": "selector and phase-change alloys", "design": {"base": "Se", "second": "As", "second_percent": 26, "third": "Ge", "third_percent": 8, "fourth": null, "fourth_percent": 0}, "nominal_atomic_percent": {"As": 26.0, "Ge": 8.0, "Se": 66.0}, "method": "One cell of this glass, which learned potentials quenched from the melt and DFT then relaxed. One cell's values scatter about the glass's. The melts were cooled under a load, which was chosen to bring six trial glasses near their measured densities. So fast a quench leaves more disorder than a real glass has, and the composition may really crystallise or unmix. VASP then calculated the cells in r²SCAN+rVV10 at one k-point, without spin. A cell counts as relaxed if no force is over 0.15 eV/Å. A learned potential proposes how the ions follow a strain or a field, and directions in which it slides are pinned. That can leave one cell's modulus a fifth too high. The moduli are Voigt's averages, an upper bound. Neighbours are counted within 0.4 Å of the sum of their covalent radii but not across four-membered rings, and their means are over the atoms. The mean bond length averages each kind of bond's median. The formation energy is from the elements' crystals and molecules, whose runs had their own cutoff and k-meshes, with no correction. The electrons' responses are plain r²SCAN's. The spectrum is of independent electrons on a finer mesh, with the empty bands raised by HSE06's shift. Tauc's line is fitted where α is 100,000 to 400,000 per cm. The index is at 1550 nm, from that spectrum alone. The index leaves out the defects' absorption, below the Tauc gap or under 0.25 eV in r²SCAN. A nearly gapless cell's index can be a fifth from the others'.", "check_against_measurements": {"summary": "Against measurements on chalcogenide films and glasses, this method's mean error, and its root-mean-square error in a change, were: density 3% low and 4% (32 cases, and 1 with no value); Young's modulus 14% low and 20% (32 cases); index 7% high and 11% (18 cases); dielectric constant κ 4% high and 24% (8 cases, and 2 with no value); Tauc gap 22% low and 29% (27 cases). Over amorphous materials of all sorts, they were 1% high and 2% for 50 bond lengths, and 1% high and 13% for 53 coordination numbers. Between like materials the Tauc gap did no better than predicting no change. There were too few cases to judge dielectric constant κ. No formation energy or thermal conductivity was compared.", "properties": {"density": {"bar": "met", "least_change_taken_as_resolved": "10%"}, "Young's modulus": {"bar": "missed, with an error in a change of 20%, against a bar of 13% and 44% for predicting no change", "least_change_taken_as_resolved": "22%"}, "refractive index": {"bar": "missed, with an error in a change of 11%, against a bar of 3.5% and 22% for predicting no change", "least_change_taken_as_resolved": "13%"}, "mean bond length": {"bar": "missed, with an error in a change of 2.7% among films, against a bar of 2% and 22% for predicting no change", "least_change_taken_as_resolved": "4%"}, "mean coordination number": {"bar": "missed, with an error in a change of 13% (15% among films), against a bar of 10% and 69% for predicting no change", "least_change_taken_as_resolved": "17%"}}, "failed": {"Tauc gap, between like materials": "an error in a change of 29%, against a bar of 9% and 24% for predicting no change"}}, "atoms_in_the_cell": {"As": 26, "Ge": 8, "Se": 66}, "density_g_per_cm3": 4.32, "youngs_modulus_gpa": 14.244, "mean_coordination": 2.4, "mean_bond_length_angstrom": 2.408, "formation_energy_ev_per_atom": -0.061, "bulk_modulus_gpa": 13.82, "shear_modulus_gpa": 5.362, "failures": [], "structure_from_the_learned_potential": {"cubic_cell_side_angstrom": 14.289, "positions_angstrom": {"As": [[8.793, 10.056, 8.525], [11.483, 8.293, 5.396], [0.422, 2.846, 6.136], [13.377, 4.628, 2.988], [13.742, 8.021, 0.207], [8.454, 13.228, 8.944], [6.675, 7.031, 13.561], [10.222, 13.533, 5.918], [3.884, 6.711, 11.758], [11.228, 8.047, 9.676], [4.093, 13.102, 2.466], [2.794, 12.917, 4.564], [9.941, 1.139, 11.491], [12.551, 13.236, 3.501], [0.734, 10.046, 8.653], [7.25, 2.081, 7.981], [1.905, 2.648, 11.792], [8.467, 10.566, 13.656], [1.441, 6.007, 9.159], [10.926, 10.142, 2.824], [8.951, 2.668, 0.439], [5.272, 1.515, 4.222], [2.717, 5.498, 2.674], [4.099, 8.319, 4.913], [6.427, 5.018, 3.0], [5.91, 8.666, 2.021]], "Ge": [[12.493, 5.314, 8.075], [8.767, 2.155, 4.06], [4.614, 4.88, 8.4], [14.24, 4.916, 13.899], [11.642, 9.252, 11.803], [4.082, 11.37, 13.861], [3.427, 14.011, 11.87], [12.684, 11.955, 9.351]], "Se": [[10.963, 11.376, 10.877], [7.231, 11.354, 9.788], [0.842, 5.737, 4.207], [10.059, 2.649, 9.586], [11.455, 5.736, 10.176], [11.043, 5.048, 6.215], [5.308, 0.433, 13.195], [4.999, 2.744, 7.47], [6.082, 12.743, 14.222], [12.708, 13.992, 1.185], [6.388, 6.265, 7.676], [10.334, 8.989, 13.809], [2.019, 9.46, 5.521], [2.41, 12.384, 0.952], [10.086, 10.214, 5.11], [2.794, 7.887, 9.784], [14.079, 7.043, 7.686], [9.061, 5.054, 0.644], [1.487, 6.721, 14.107], [0.57, 11.859, 10.26], [7.959, 12.991, 6.544], [10.852, 2.534, 13.231], [9.55, 12.756, 14.014], [10.386, 2.475, 2.35], [4.311, 4.724, 4.29], [12.988, 2.75, 4.439], [10.116, 1.645, 5.958], [4.561, 13.984, 5.721], [7.748, 4.119, 4.884], [13.039, 10.765, 7.355], [3.68, 0.678, 9.701], [10.091, 13.135, 3.536], [12.136, 14.188, 8.777], [3.624, 11.707, 11.575], [7.276, 9.406, 6.722], [3.112, 7.89, 2.744], [12.237, 6.174, 14.006], [4.998, 5.532, 14.2], [5.244, 10.19, 3.82], [7.152, 7.165, 3.687], [3.894, 1.211, 2.285], [1.664, 1.878, 9.522], [14.091, 3.782, 11.825], [8.402, 5.539, 12.733], [6.007, 7.714, 11.324], [6.783, 0.462, 9.727], [13.43, 3.149, 8.21], [7.276, 0.51, 3.254], [0.3, 0.432, 6.338], [4.184, 9.134, 14.115], [11.885, 12.271, 14.196], [0.202, 3.287, 1.31], [9.759, 6.994, 6.411], [1.391, 0.508, 12.825], [11.384, 7.759, 3.035], [13.182, 10.932, 3.269], [4.318, 4.531, 10.72], [13.927, 9.286, 12.426], [8.846, 8.153, 9.964], [7.739, 10.388, 1.66], [2.56, 10.891, 7.323], [8.05, 3.834, 9.418], [12.261, 0.653, 10.998], [2.663, 5.402, 7.186], [1.286, 0.445, 4.17], [5.496, 8.464, 7.896]]}}, "structure_relaxed_by_dft": {"cubic_cell_side_angstrom": 14.383, "positions_angstrom": {"As": [[8.847, 10.006, 8.534], [11.671, 8.349, 5.466], [0.49, 2.77, 6.119], [13.484, 4.568, 3.015], [13.964, 8.089, 0.207], [8.41, 13.095, 8.879], [6.772, 7.321, 13.68], [10.053, 13.689, 5.921], [3.991, 6.712, 11.733], [11.364, 8.056, 9.831], [4.025, 13.103, 2.375], [2.881, 12.925, 4.579], [10.204, 1.25, 11.621], [12.464, 13.433, 3.555], [0.7, 10.167, 8.812], [7.377, 1.952, 8.125], [1.98, 2.7, 11.927], [8.533, 10.504, 13.925], [1.549, 5.98, 9.246], [11.023, 10.302, 2.942], [9.08, 2.8, 0.342], [5.17, 1.645, 3.904], [2.612, 5.753, 2.724], [3.977, 8.478, 4.99], [6.351, 5.114, 2.892], [6.104, 8.815, 2.227]], "Ge": [[12.683, 5.285, 8.14], [8.665, 2.213, 3.968], [4.769, 4.844, 8.417], [0.004, 4.92, 13.995], [11.689, 9.307, 11.96], [3.945, 11.301, 13.83], [3.487, 14.07, 11.921], [12.632, 12.029, 9.465]], "Se": [[10.918, 11.386, 10.994], [7.124, 11.232, 9.669], [0.774, 5.794, 4.291], [10.221, 2.674, 9.636], [11.561, 5.708, 10.228], [11.317, 5.063, 6.211], [5.503, 0.201, 13.15], [5.16, 2.709, 7.482], [5.977, 12.604, 14.315], [12.556, 14.173, 1.21], [6.604, 6.249, 7.864], [10.465, 8.991, 14.012], [1.968, 9.718, 5.6], [2.312, 12.262, 0.965], [10.225, 10.29, 5.25], [2.83, 7.926, 9.914], [14.267, 7.045, 7.821], [9.129, 5.182, 0.606], [1.549, 6.733, 14.064], [0.41, 12.003, 10.403], [7.775, 13.162, 6.519], [11.056, 2.727, 13.316], [9.535, 12.734, 14.101], [10.368, 2.612, 2.361], [4.31, 4.98, 4.271], [13.134, 2.662, 4.45], [10.018, 1.719, 5.857], [4.348, 0.08, 5.609], [7.631, 4.176, 4.794], [13.054, 10.748, 7.531], [3.903, 0.872, 9.897], [9.972, 13.171, 3.572], [12.082, 14.245, 8.843], [3.526, 11.756, 11.556], [7.464, 9.253, 6.659], [2.987, 8.148, 2.792], [12.422, 6.215, 14.244], [5.091, 5.857, 0.032], [5.327, 10.297, 4.029], [7.327, 7.202, 3.593], [3.8, 1.107, 2.04], [1.786, 1.919, 9.662], [14.195, 3.73, 11.957], [8.409, 5.736, 12.818], [6.027, 7.925, 11.416], [6.98, 0.354, 9.925], [13.57, 3.075, 8.21], [7.213, 0.526, 3.153], [0.361, 0.341, 6.41], [4.03, 9.074, 14.203], [11.904, 12.403, 14.283], [0.371, 3.343, 1.357], [9.95, 6.967, 6.382], [1.556, 0.528, 13.016], [11.592, 7.932, 3.083], [13.254, 11.189, 3.35], [4.511, 4.539, 10.741], [14.007, 9.341, 12.512], [8.963, 8.085, 9.976], [7.942, 10.431, 1.899], [2.444, 11.141, 7.436], [8.143, 3.749, 9.524], [12.49, 0.709, 10.999], [2.822, 5.505, 7.255], [0.983, 14.367, 4.165], [5.621, 8.417, 7.86]]}}, "run_times": ["melt and quench on a learned NEP in LAMMPS, and an anneal on PET-MAD-S 1.6, 6 runs (100 atoms): 990 to 1,140 s each on 4 vCPUs (AMD EPYC).", "r²SCAN+rVV10 relaxation in VASP, 6 runs (100 atoms): 394 to 1,514 s each on 16 vCPUs (AMD EPYC, Intel Xeon).", "r²SCAN response to a field in VASP, 4 runs (100 atoms): 1,797 to 3,168 s each on 16 vCPUs (AMD EPYC).", "r²SCAN+rVV10 force constants in VASP, 4 runs (100 atoms): 465 to 967 s each on 16 vCPUs (AMD EPYC, Intel Xeon).", "r²SCAN+rVV10 elastic constants in VASP, 6 runs (100 atoms): 748 to 1,531 s each on 16 vCPUs (AMD EPYC, Intel Xeon).", "HSE06 levels in VASP, 4 runs (100 atoms): 149 to 504 s each on 16 vCPUs (AMD EPYC, Intel Xeon).", "r²SCAN optical spectrum in VASP, 4 runs (100 atoms): 494 to 640 s each on 16 vCPUs (AMD EPYC)."]}